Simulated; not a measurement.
{"subject": "A step of wet etching: the Si–N bond of Si(OH)₃–NHSiH₃, attacked in water by water, helped by HF, with 3 further water molecules", "context": "The cluster is a free molecule that stands for one site of silicon nitride, with no lattice to hold it. The etchant is met in dilute HF. Clusters and etchants are crossed systematically, so this needn't be a workable etch, and one step's rate isn't a film's etch rate.", "cluster_smiles": "O[Si:1](O)(O)[NH:2][SiH3]", "etchant_smiles": "[OH2:3].F", "numbered_atoms": "1 is the centre, 2 leaves it, and 3 or an atom like it attacks. Protons on N, O, S and halogens are free to move, so the names are of the starting forms.", "total_charge": 0, "method": {"search": "A learned potential (OrbMol-v2), with a correction for the solvent that we fitted to DFT, searched at random for the complexes, intermediates and saddles, with protons passing directly or by way of the other molecules. It kept only paths on which the named etchant breaks the named bond, though a water may bind the centre too, and which leave the cluster's other bonds whole. So an attack by another of the molecules, on another bond or on a capping group may be faster. Most of that search ran on a quicker network that we taught to copy the potential, which then refined the lowest. All structures are closed shells, so no path by way of radicals, or of the solid's own electrons and holes, was searched.", "structures_and_vibrations": "B3LYP-D4 in PySCF, in a C-PCM continuum of water with SMD's radii (but at least 2 Å for metals), then converged the lowest candidates, followed each saddle downhill to both its ends by relaxations in short steps, and gave the vibrations, by differences of its forces. Its basis is def2-SVP on H to F, and def2-TZVP on heavier atoms without the main groups' f functions, with diffuse functions on N, chalcogens and halogens. Every structure, vibration and energy here is from DFT or beyond. ", "energies": "Final energies are single points by PySCF, in the def2-TZVPD basis with density fitting, in SMD's continuum of water at 25 °C, with SMD18's radii for Br and I and at least 2 Å for each metal. Elements past Kr have def2's scalar-relativistic core potentials, and there is no other relativity, no spin–orbit coupling and no counterpoise correction. The second continuum is C-PCM, with 1.2 times the van der Waals radii (1.32 Å for H, and at least 2.4 Å for metals) and no surface tensions. The values in a vacuum are on the same structures. There most ions with two or more negative charges don't bind their last electrons, which only the basis holds in. CCSD(T) is a composite estimate of its basis limit in a vacuum, with ωB97M-V's solvation energy added: Hartree–Fock in quadruple zeta, MP2's correlation extrapolated from triple and quadruple zeta (both by PySCF), and Psi4's DLPNO-CCSD(T) less its local MP2 in triple zeta, with its normal cut-offs, but for a tight one on pairs and looser ones on triples. The bases are jun-cc-pV(n+d)Z for H, B to F and Al to Cl, cc-pwCVnZ for the d block, and aug-cc-pwCVnZ less its highest diffuse shell for the heavier p block, with core potentials from Cu on. The d block's outer cores and the heavier p block's d shells are correlated, and other cores are frozen. On 14 small reactions of ours, the local approximation was 0.014 eV (0.6% of their mean size) from canonical CCSD(T) on average, and at most 0.04 eV (3%), and bound every complex a little too weakly.", "charges_and_bond_orders": "Charges, Wiberg's bond orders (both in intrinsic atomic orbitals) and frontier levels are ωB97M-V's in SMD. Atoms are numbered by their lines in that point's own structure, and angles are in degrees.", "free_energies": "A free energy adds to each method's energy the zero-point and thermal terms of a rigid rotor and harmonic oscillator, with Grimme's free-rotor entropy for soft modes, at 1 mol/L. Each state is the lowest arrangement that was found for it, with no symmetry number or entropy of conformers, so values are for one bond. Changes of conformer and of hydrogen bonds, the moves of protons away from an intermediate's centre or within the reactants' and products' complexes, and a metal's uptake of water are all taken to be fast.", "barriers_and_rates": "The barrier is the largest rise in free energy along the path, from the separate reactants, their complex, or any intermediate that is reached before that rise's top. B3LYP-D4, with estimated thermal terms, judges which minima off the path are so reached. But where such a minimum seemed deep enough to raise the barrier, and its way in lay within about 30 kJ/mol of that top, ωB97M-V at 25 °C settles it for all methods. Every method's barrier is along the path that is lowest by ωB97M-V, which needn't be its own lowest. Rates are Eyring's, with no tunnelling or recrossing. The continuum is that of pure water at 25 °C at every temperature, which is a rough stand-in for a hot or concentrated bath, and its own entropy is counted in the energy. Bringing molecules together costs a gas's entropy here, so a barrier from the separate reactants probably grows too fast with temperature, by roughly 15 kJ/mol in 100 K, and these rates give no reliable activation energy. One sort of minimum off the path doesn't count towards the barrier: one with another of the molecules on its centre, if breaking the named bond from there was found to be clearly easier than returning to the path."}, "known_errors": "These calculations missed their check against measurements, in every method. On 31 measured rates of molecules in water, ωB97M-V's barriers are 13 kJ/mol (17%) off on average, which is over a hundredfold in rate. It orders 49 of 53 clearly different pairs of molecules' rates rightly, but its differences are about as far off as the measured ones are large. Against 19 etch rates of Si, Ge and their compounds, each taken as one site's barrier, it's 27 kJ/mol (30%) off, and orders only 16 of 21 clear pairs rightly, so it doesn't predict selectivities. Its 22 activation energies are 30 kJ/mol (51%) too low on average. No molecule tested an oxidation, fluoride's attack on Si, or any bond of Si or Ge but Si–O, and nothing tested HfO₂, ZrO₂, a low-k film or any III–V compound but AlN. For Si–N bonds, ωB97M-V's barriers are 38 kJ/mol (40%) too low on average against six etch rates of silicon nitride, and they wrongly make it faster than silica in dilute HF. Water's own path also runs in such a bath, so a barrier above water's doesn't mean that this etchant slows the step. In our own tests, three new searches in place of the one, with an earlier and less thorough way of following them up, moved 102 barriers by 4 kJ/mol (6%) on average, 13 of them by over 10, and by at most 26. Converging and vibrating the structures again in a triple-zeta basis on every atom moved 21 smaller cases' barriers by 1.2 kJ/mol (1.4%) on average, and by at most 4. The forces leave out the grid's response. Adding it, on a finer grid, moved 34 structures' free energies by 0.3 kJ/mol on average (0.4% of a typical barrier), and by at most 3.", "separate_reactants": {"about": "The zero of every level is the cluster alone at 1 mol/L, and the etchant together with its waters at 1 mol/L, each in the continuum.", "cluster": {"centre": "Si2", "centre's_charge": 1.91, "centre's_neighbours": [{"atoms": "Si2–N5", "group": "NH(Si), which leaves", "length_ang": 1.702, "bond_order": 0.78, "charge": -1.22, "hydrogen_bonds_accepted": 0}, {"atoms": "Si2–O1", "group": "OH", "length_ang": 1.643, "bond_order": 0.74, "charge": -0.91, "hydrogen_bonds_accepted": 0, "angle_from_the_leaving_atom": 114}, {"atoms": "Si2–O3", "group": "OH", "length_ang": 1.643, "bond_order": 0.74, "charge": -0.91, "hydrogen_bonds_accepted": 0, "angle_from_the_leaving_atom": 103}, {"atoms": "Si2–O4", "group": "OH", "length_ang": 1.643, "bond_order": 0.74, "charge": -0.91, "hydrogen_bonds_accepted": 0, "angle_from_the_leaving_atom": 115}], "highest_filled_eV": -9.897, "lowest_empty_eV": 0.642}, "etchant_with_its_waters": {"molecules": "HF + 4 H₂O", "highest_filled_eV": -11.544, "imaginary_modes_counted_as_real_per_cm": ["13i"]}}, "mechanism": "associative: the centre takes a new group, and the bond breaks afterwards", "lowest_path_found": [{"point": "the reactants' complex", "molecules": "Si₂H₇NO₃ + H₃O⁺ + F⁻ + 3 H₂O", "free_energy_at_25_C_kJ_per_mol": {"ωB97M-V": 26.5, "PBE0-D3(BJ)": 19.3, "r²SCAN-D4": 13.4, "LC-ωPBE-D3(BJ)": 26.3}, "energy_without_thermal_terms_by_ωB97M-V_kJ_per_mol": -43.0, "centre": "Si2", "centre's_charge": 1.89, "centre's_neighbours": [{"atoms": "Si2–N5", "group": "NH(Si), which leaves", "length_ang": 1.704, "bond_order": 0.79, "charge": -1.21, "hydrogen_bonds_accepted": 0}, {"atoms": "Si2–O1", "group": "OH", "length_ang": 1.644, "bond_order": 0.73, "charge": -0.91, "hydrogen_bonds_accepted": 1, "angle_from_the_leaving_atom": 108}, {"atoms": "Si2–O3", "group": "OH", "length_ang": 1.629, "bond_order": 0.78, "charge": -0.94, "hydrogen_bonds_accepted": 0, "angle_from_the_leaving_atom": 113}, {"atoms": "Si2–O4", "group": "OH", "length_ang": 1.657, "bond_order": 0.7, "charge": -0.88, "hydrogen_bonds_accepted": 1, "angle_from_the_leaving_atom": 110}]}, {"point": "saddle 1", "what": "Between the two ends of its descents, Si2–O11 forms.", "unstable_mode_per_cm": "118i", "that_mode_mostly_changes": ["Si2–O11"], "free_energy_at_25_C_kJ_per_mol": {"ωB97M-V": 49.4, "PBE0-D3(BJ)": 51.9, "r²SCAN-D4": 43.7, "LC-ωPBE-D3(BJ)": 52.6}, "energy_without_thermal_terms_by_ωB97M-V_kJ_per_mol": -26.9, "centre": "Si2", "centre's_charge": 1.88, "centre's_neighbours": [{"atoms": "Si2–N5", "group": "NH₂(Si), which leaves", "length_ang": 1.881, "bond_order": 0.5, "charge": -0.94, "hydrogen_bonds_accepted": 0}, {"atoms": "Si2–O1", "group": "OH", "length_ang": 1.61, "bond_order": 0.82, "charge": -0.95, "hydrogen_bonds_accepted": 0, "angle_from_the_leaving_atom": 97}, {"atoms": "Si2–O3", "group": "OH", "length_ang": 1.625, "bond_order": 0.78, "charge": -0.92, "hydrogen_bonds_accepted": 0, "angle_from_the_leaving_atom": 95}, {"atoms": "Si2–O4", "group": "OH", "length_ang": 1.639, "bond_order": 0.76, "charge": -0.91, "hydrogen_bonds_accepted": 0, "angle_from_the_leaving_atom": 94}, {"atoms": "Si2–O11", "group": "OH₂", "length_ang": 2.407, "bond_order": 0.19, "charge": -0.77, "hydrogen_bonds_accepted": 0, "angle_from_the_leaving_atom": 173}]}, {"point": "intermediate 1", "what": "an adduct", "molecules": "Si₂H₁₀NO₄⁺ + F⁻ + 3 H₂O", "free_energy_at_25_C_kJ_per_mol": {"ωB97M-V": 30.6, "PBE0-D3(BJ)": 31.9, "r²SCAN-D4": 23.6, "LC-ωPBE-D3(BJ)": 30.7}, "energy_without_thermal_terms_by_ωB97M-V_kJ_per_mol": -50.2, "centre": "Si2", "centre's_charge": 1.86, "centre's_neighbours": [{"atoms": "Si2–N5", "group": "NH₂(Si), which leaves", "length_ang": 1.964, "bond_order": 0.42, "charge": -0.94, "hydrogen_bonds_accepted": 0}, {"atoms": "Si2–O1", "group": "OH", "length_ang": 1.655, "bond_order": 0.73, "charge": -0.94, "hydrogen_bonds_accepted": 0, "angle_from_the_leaving_atom": 88}, {"atoms": "Si2–O3", "group": "OH", "length_ang": 1.649, "bond_order": 0.73, "charge": -0.93, "hydrogen_bonds_accepted": 0, "angle_from_the_leaving_atom": 88}, {"atoms": "Si2–O4", "group": "OH", "length_ang": 1.663, "bond_order": 0.72, "charge": -0.92, "hydrogen_bonds_accepted": 0, "angle_from_the_leaving_atom": 87}, {"atoms": "Si2–O11", "group": "OH₂", "length_ang": 1.869, "bond_order": 0.45, "charge": -0.73, "hydrogen_bonds_accepted": 0, "angle_from_the_leaving_atom": 177}]}, {"point": "saddle 2", "what": "Between the two ends of its descents, Si2–N5 breaks and H15 moves from O9 to F8.", "unstable_mode_per_cm": "182i", "that_mode_mostly_changes": ["Si2–N5"], "free_energy_at_25_C_kJ_per_mol": {"ωB97M-V": 29.9, "PBE0-D3(BJ)": 34.5, "r²SCAN-D4": 26.7, "LC-ωPBE-D3(BJ)": 36.3}, "energy_without_thermal_terms_by_ωB97M-V_kJ_per_mol": -35.1, "note": "By ωB97M-V, with the thermal terms, it lies under a neighbouring minimum, and so is no barrier from that side.", "centre": "Si2", "centre's_charge": 1.89, "centre's_neighbours": [{"atoms": "Si2–N5", "group": "NH₂(Si), which leaves", "length_ang": 2.436, "bond_order": 0.2, "charge": -0.97, "hydrogen_bonds_accepted": 0}, {"atoms": "Si2–O1", "group": "OH", "length_ang": 1.653, "bond_order": 0.72, "charge": -0.91, "hydrogen_bonds_accepted": 0, "angle_from_the_leaving_atom": 78}, {"atoms": "Si2–O3", "group": "OH", "length_ang": 1.65, "bond_order": 0.74, "charge": -0.91, "hydrogen_bonds_accepted": 0, "angle_from_the_leaving_atom": 84}, {"atoms": "Si2–O4", "group": "OH", "length_ang": 1.64, "bond_order": 0.75, "charge": -0.92, "hydrogen_bonds_accepted": 0, "angle_from_the_leaving_atom": 80}, {"atoms": "Si2–O9", "group": "OH", "length_ang": 1.707, "bond_order": 0.62, "charge": -0.85, "hydrogen_bonds_accepted": 1, "angle_from_the_leaving_atom": 176}], "other_changing_bonds": [{"atoms": "F8–H15", "length_ang": 1.032, "bond_order": 0.53}, {"atoms": "O9–H15", "length_ang": 1.368, "bond_order": 0.29}], "other_imaginary_modes_counted_as_real_per_cm": ["10i"]}, {"point": "the products' complex", "molecules": "SiH₄O₄ + SiH₆N⁺ + F⁻ + 3 H₂O", "free_energy_at_25_C_kJ_per_mol": {"ωB97M-V": -24.3, "PBE0-D3(BJ)": -29.2, "r²SCAN-D4": -35.6, "LC-ωPBE-D3(BJ)": -24.2}, "energy_without_thermal_terms_by_ωB97M-V_kJ_per_mol": -97.9, "centre": "Si2", "centre's_charge": 1.94, "centre's_neighbours": [{"atoms": "Si2–N5", "group": "NH₃(Si), which leaves", "length_ang": 4.455, "bond_order": 0, "charge": -0.81, "hydrogen_bonds_accepted": 0}, {"atoms": "Si2–O1", "group": "OH", "length_ang": 1.647, "bond_order": 0.72, "charge": -0.92, "hydrogen_bonds_accepted": 1}, {"atoms": "Si2–O3", "group": "OH", "length_ang": 1.628, "bond_order": 0.77, "charge": -0.95, "hydrogen_bonds_accepted": 0}, {"atoms": "Si2–O4", "group": "OH", "length_ang": 1.625, "bond_order": 0.78, "charge": -0.96, "hydrogen_bonds_accepted": 0}, {"atoms": "Si2–O11", "group": "OH", "length_ang": 1.645, "bond_order": 0.73, "charge": -0.92, "hydrogen_bonds_accepted": 0}]}], "barrier": {"at_25_C_kJ_per_mol": {"ωB97M-V": 49.4, "PBE0-D3(BJ)": 51.9, "r²SCAN-D4": 43.7, "LC-ωPBE-D3(BJ)": 52.6, "ωB97M-V in C-PCM": 49.5}, "range_over_the_methods_kJ_per_mol": 8.9, "that_range_as_percent_of_ωB97M-V's_barrier": 18, "by_ωB97M-V_it_runs": "from the separate reactants to saddle 1", "its_parts_by_ωB97M-V_kJ_per_mol": {"energy_in_a_vacuum": -23.3, "the_continuum": -3.6, "zero_point_energy": 18.2, "thermal_enthalpy": -3.9, "minus_T_times_entropy": 62.0}, "the_same_rise_by_the_structures'_B3LYP-D4_kJ_per_mol": 49.8}, "rates": [{"celsius": 25, "barrier_by_ωB97M-V_kJ_per_mol": 49.4, "log10_of_the_rate_per_second_with_1_mol_per_L_of_etchant": {"ωB97M-V": 4.1, "PBE0-D3(BJ)": 3.7, "r²SCAN-D4": 5.1, "LC-ωPBE-D3(BJ)": 3.6, "ωB97M-V in C-PCM": 4.1}, "log10_of_the_dilute_rate_constant_from_the_separate_reactants_by_ωB97M-V_L_per_mol_s": 4.1}, {"celsius": 80, "barrier_by_ωB97M-V_kJ_per_mol": 61.1, "log10_of_the_rate_per_second_with_1_mol_per_L_of_etchant": {"ωB97M-V": 3.8, "PBE0-D3(BJ)": 3.5, "r²SCAN-D4": 4.7, "LC-ωPBE-D3(BJ)": 3.4, "ωB97M-V in C-PCM": 3.8}}], "other_minima": [{"point": "intermediate 2", "what": "an adduct", "molecules": "Si₂H₈NO₃F + 4 H₂O", "free_energy_at_25_C_kJ_per_mol": {"ωB97M-V": -9.5, "PBE0-D3(BJ)": -3.1, "r²SCAN-D4": -10.5, "LC-ωPBE-D3(BJ)": -4.4}, "energy_without_thermal_terms_by_ωB97M-V_kJ_per_mol": -90.8, "centre": "Si2", "centre's_charge": 1.9, "centre's_neighbours": [{"atoms": "Si2–N5", "group": "NH₂(Si), which leaves", "length_ang": 1.991, "bond_order": 0.41, "charge": -0.95, "hydrogen_bonds_accepted": 0}, {"atoms": "Si2–O1", "group": "OH", "length_ang": 1.659, "bond_order": 0.72, "charge": -0.9, "hydrogen_bonds_accepted": 1, "angle_from_the_leaving_atom": 93}, {"atoms": "Si2–O3", "group": "OH", "length_ang": 1.668, "bond_order": 0.71, "charge": -0.92, "hydrogen_bonds_accepted": 0, "angle_from_the_leaving_atom": 86}, {"atoms": "Si2–O4", "group": "OH", "length_ang": 1.682, "bond_order": 0.67, "charge": -0.88, "hydrogen_bonds_accepted": 1, "angle_from_the_leaving_atom": 85}, {"atoms": "Si2–F8", "group": "F", "length_ang": 1.701, "bond_order": 0.52, "charge": -0.64, "hydrogen_bonds_accepted": 0, "angle_from_the_leaving_atom": 176}]}], "ways_into_side_wells": [{"from": "the reactants' complex", "to": "intermediate 2", "point": "saddle 3", "what": "Between the two ends of its descents, Si2–F8 forms.", "unstable_mode_per_cm": "124i", "that_mode_mostly_changes": ["Si2–F8"], "free_energy_at_25_C_kJ_per_mol": {"ωB97M-V": 46.7, "PBE0-D3(BJ)": 50.9, "r²SCAN-D4": 39.7, "LC-ωPBE-D3(BJ)": 51.2}, "energy_without_thermal_terms_by_ωB97M-V_kJ_per_mol": -24.7, "centre": "Si2", "centre's_charge": 1.89, "centre's_neighbours": [{"atoms": "Si2–N5", "group": "NH₂(Si), which leaves", "length_ang": 1.881, "bond_order": 0.49, "charge": -0.94, "hydrogen_bonds_accepted": 0}, {"atoms": "Si2–O1", "group": "OH", "length_ang": 1.618, "bond_order": 0.78, "charge": -0.93, "hydrogen_bonds_accepted": 0, "angle_from_the_leaving_atom": 97}, {"atoms": "Si2–O3", "group": "OH", "length_ang": 1.622, "bond_order": 0.79, "charge": -0.92, "hydrogen_bonds_accepted": 0, "angle_from_the_leaving_atom": 96}, {"atoms": "Si2–O4", "group": "OH", "length_ang": 1.622, "bond_order": 0.8, "charge": -0.92, "hydrogen_bonds_accepted": 0, "angle_from_the_leaving_atom": 96}, {"atoms": "Si2–F8", "group": "F", "length_ang": 2.431, "bond_order": 0.16, "charge": -0.64, "hydrogen_bonds_accepted": 3, "angle_from_the_leaving_atom": 179}]}], "net_reaction": {"about": "That bond's reaction with the neutral reagent, between separate molecules in the continuum with no explicit water, each at 1 mol/L but for water, which is pure. Against eight measured equilibria, ωB97M-V's net reactions are 28 kJ/mol (109%) too favourable for the four in which HF replaces a borate's OH, and 6 (47%) off on average for the rest.", "smiles": "O + O[Si](O)(O)N[SiH3] >> N[SiH3] + O[Si](O)(O)O", "free_energy_at_25_C_kJ_per_mol": {"ωB97M-V": -37.4, "PBE0-D3(BJ)": -35.2, "r²SCAN-D4": -40.4, "LC-ωPBE-D3(BJ)": -33.6, "CCSD(T)": -36.3}, "energy_without_thermal_terms_by_ωB97M-V_kJ_per_mol": -22.4}, "other_saddles_or_held_points": {"about": "These are the structures' own B3LYP-D4 energies, with no thermal terms, above the reactants' complex. None is on the paths above.", "list": [{"between": ["the products' complex", "an adduct"], "is_a_saddle": true, "energy_kJ_per_mol": 32.0, "changing_bonds_ang": ["Si–N 2.42", "F–H 1.07", "O–H 1.31"]}, {"between": ["the reactants' complex", "an adduct"], "is_a_saddle": true, "energy_kJ_per_mol": 41.0, "changing_bonds_ang": ["Si–O 2.27"]}, {"between": ["intermediate 1", "an adduct"], "is_a_saddle": true, "energy_kJ_per_mol": 61.7, "changing_bonds_ang": ["F–H 0.96", "O–H 1.98"]}]}, "starts_in_the_search": 9963, "doubts": ["Some of these results are doubtful; see the notes after them."], "series": ["Si–NHSiH₃, with NH₂ or OH on the centre, in which what changes is the number of OH groups on the centre", "Si–NHSiH₃, with OH or F on the centre, in which what changes is the number of F groups on the centre", "Si(OH)–NHSiH₃, with OH or NHSiH₃ on the centre, in which what changes is the number of NHSiH₃ groups on the centre", "Si(OH)₃ bound to N, in which what changes is the group that leaves", "Si(OH)₃ bound to SiH₃ through a bridge, in which what changes is the bridge", "Si(OH)₃–NHSiH₃ with each etchant"], "structures_ang": {"the separate cluster": ["O 0.000 -0.064 -2.437", "Si -0.489 0.270 -0.905", "O 0.130 1.678 -0.326", "O -2.114 0.338 -1.137", "N 0.019 -0.865 0.258", "Si 0.918 -0.615 1.723", "H 0.947 -0.204 -2.588", "H -0.049 2.507 -0.793", "H -2.675 0.465 -0.358", "H -0.240 -1.836 0.075", "H 2.266 -0.049 1.460", "H 1.068 -1.937 2.377", "H 0.219 0.311 2.650"], "the reactants' complex": ["O 0.360 -0.482 -1.021", "Si -0.676 0.725 -0.606", "O -1.679 0.253 0.587", "O 0.177 2.004 0.013", "N -1.503 1.198 -2.019", "Si -1.565 0.387 -3.553", "O 1.410 -0.435 2.677", "F -0.697 -1.517 2.232", "O -0.179 -2.867 0.019", "O 2.718 -0.539 0.434", "O 0.877 2.099 2.659", "H 0.129 -1.413 -0.733", "H -1.344 -0.394 1.267", "H 0.734 2.525 -0.584", "H -0.983 -3.297 -0.310", "H -0.280 0.471 -4.295", "H -1.885 -1.053 -3.382", "H -2.624 1.037 -4.363", "H 1.965 -0.530 1.828", "H 0.483 -0.934 2.504", "H 1.964 -0.508 -0.202", "H -0.423 -2.495 0.905", "H -2.033 2.070 -1.969", "H 3.171 -1.378 0.258", "H 0.102 2.343 3.189", "H 1.198 0.561 2.748", "H 0.585 2.172 1.717"], "saddle 1": ["O -0.210 1.334 -0.657", "Si -1.285 0.162 -0.406", "O -1.072 -0.872 0.829", "O -2.279 -0.258 -1.640", "N -2.585 1.206 0.467", "Si -2.293 1.565 2.239", "O 3.107 -0.571 1.139", "F 2.280 1.187 -0.561", "O 2.269 -0.068 -2.824", "O 1.151 -2.356 0.743", "O 0.162 -1.330 -1.619", "H 0.801 1.230 -0.609", "H -0.280 -1.470 0.874", "H -1.882 -0.862 -2.286", "H -3.505 0.752 0.367", "H -0.853 1.831 2.397", "H -2.754 0.385 2.989", "H -3.105 2.759 2.547", "H 3.092 -0.163 2.018", "H 2.035 0.555 -3.528", "H -2.683 2.090 -0.053", "H 2.363 0.487 -2.000", "H 0.630 -1.888 -0.963", "H 1.921 -1.764 0.972", "H 1.294 -3.202 1.191", "H 0.879 -0.884 -2.137", "H 2.805 0.145 0.508"], "intermediate 1": ["O -0.435 1.692 -1.092", "Si -1.227 0.445 -0.346", "O -0.616 -0.215 1.036", "O -2.730 -0.046 -0.860", "N -2.143 1.776 0.771", "Si -1.178 2.447 2.146", "O 3.254 -0.183 -0.580", "F 1.505 0.404 -2.412", "O 1.698 -1.681 1.026", "O 0.119 -3.193 -0.568", "O -0.403 -0.788 -1.483", "H 0.332 1.437 -1.656", "H 0.200 -0.769 1.013", "H -2.727 -0.722 -1.552", "H -3.001 1.344 1.139", "H -1.745 3.781 2.452", "H 0.228 2.576 1.729", "H -1.352 1.544 3.298", "H 3.980 -0.665 -1.005", "H 2.129 -1.851 1.877", "H -2.476 2.529 0.158", "H 2.347 -1.162 0.476", "H -0.246 -1.737 -1.180", "H 0.798 -2.852 0.063", "H 0.603 -3.751 -1.197", "H 0.455 -0.417 -1.934", "H 2.629 0.057 -1.321"], "saddle 2": ["O 0.821 0.557 2.089", "Si 0.232 1.032 0.619", "O 0.181 2.650 0.299", "O -0.924 0.103 -0.081", "N -1.657 1.510 2.080", "Si -2.567 0.058 2.501", "O 1.282 0.858 -2.968", "F 3.000 -1.266 -0.078", "O 1.618 0.681 -0.314", "O -0.269 -1.307 -2.326", "O 1.605 -3.110 -1.556", "H 1.752 0.288 2.094", "H -0.557 3.168 0.646", "H -0.668 -0.425 -0.878", "H 2.408 -0.425 -0.165", "H -3.526 -0.216 1.410", "H -1.641 -1.077 2.694", "H -3.327 0.257 3.764", "H 0.656 0.096 -2.933", "H 0.749 1.614 -3.259", "H -0.986 -1.722 -2.829", "H 1.544 0.856 -1.293", "H -1.235 1.973 2.889", "H 0.364 -2.035 -2.087", "H -2.260 2.205 1.628", "H 2.150 -2.530 -0.981", "H 1.255 -3.793 -0.963"], "the products' complex": ["O -0.446 1.844 0.633", "Si -1.578 0.879 1.339", "O -0.941 0.278 2.712", "O -2.082 -0.279 0.317", "N 1.024 -1.090 -1.693", "Si 0.881 -2.734 -0.930", "O -0.890 2.379 -1.941", "F -1.375 -0.160 -2.135", "O 1.992 0.641 0.318", "O 1.537 -0.791 2.621", "O -2.926 1.723 1.762", "H 2.734 1.256 0.218", "H -0.047 -0.157 2.687", "H -1.828 -0.242 -0.654", "H 0.057 -0.691 -1.933", "H 2.254 -3.204 -0.665", "H 0.177 -3.585 -1.909", "H 0.107 -2.533 0.307", "H -0.628 2.151 -0.301", "H 1.184 1.198 0.442", "H 1.577 -1.097 -2.560", "H 1.477 -0.407 -1.040", "H -2.839 2.406 2.443", "H 1.848 -0.359 1.791", "H 1.546 -1.742 2.435", "H -1.125 1.429 -2.136", "H -1.691 2.890 -2.129"], "intermediate 2": ["O 0.382 1.674 -0.559", "Si -0.058 1.350 1.008", "O -1.377 2.129 1.669", "O 0.718 0.093 1.813", "N -1.358 -0.049 0.447", "Si -1.941 -1.165 1.738", "O -0.110 -1.878 -1.555", "F 1.043 2.500 1.606", "O -0.633 0.501 -2.791", "O 2.103 -1.557 -0.035", "O 2.944 0.825 -1.228", "H -0.084 1.257 -1.327", "H -1.157 2.949 2.134", "H 1.447 0.380 2.383", "H -2.152 0.424 0.000", "H -1.019 -2.315 1.781", "H -3.298 -1.615 1.347", "H -1.999 -0.452 3.026", "H 1.629 -1.113 0.701", "H -0.370 -2.804 -1.666", "H 0.740 -1.878 -1.040", "H -1.591 0.593 -2.911", "H -0.498 -0.433 -2.507", "H 2.521 -0.802 -0.511", "H -0.946 -0.642 -0.297", "H 3.000 0.808 -2.195", "H 2.063 1.222 -1.032"], "saddle 3": ["O -0.650 -1.024 0.691", "Si -0.062 0.462 0.942", "O -0.565 1.679 -0.006", "O 1.334 0.591 1.757", "N -1.168 0.899 2.401", "Si -2.925 0.396 2.271", "O 3.616 0.136 0.341", "F 1.391 -0.049 -0.938", "O 1.142 -2.052 -2.589", "O -1.400 -1.997 -1.658", "O 0.575 1.871 -2.461", "H -0.908 -1.370 -0.212", "H -0.193 1.825 -0.912", "H 2.206 0.417 1.322", "H -1.104 1.913 2.569", "H -2.984 -1.019 2.673", "H -3.340 0.621 0.877", "H -3.665 1.264 3.209", "H -1.771 -2.886 -1.549", "H 4.007 -0.735 0.505", "H -0.766 0.478 3.251", "H 1.304 -1.279 -1.984", "H 1.278 -1.709 -3.485", "H 2.896 -0.018 -0.326", "H -0.531 -2.126 -2.118", "H 1.068 1.119 -2.044", "H 1.214 2.596 -2.528"]}, "notes_on_the_results": {"doubts": ["A side branch leads to intermediate 2, with another of the molecules bound to the centre. By our calculation of a like case, in which that molecule is the etchant, breaking the named bond from there, or one like it, is easier than returning to the path. That rival reaction may well be the main one, and the barrier leaves its branch out."]}, "run_times": ["search by a learned potential (OrbMol-v2) plus a model of solvation (27 atoms): 732 s on 32 vCPUs (AMD EPYC).", "convergence of saddles, with the descents to their ends, by B3LYP-D4 in C-PCM water, in PySCF, 6 runs (27 atoms): 465 to 1,084 s each on 8 vCPUs (AMD EPYC).", "relaxation of the lowest candidates by B3LYP-D4 in C-PCM water, in PySCF, 5 runs (27 atoms): 133 to 499 s each on 8 vCPUs (AMD EPYC).", "vibrations by B3LYP-D4 in C-PCM water, in PySCF, 7 runs (27 atoms): 725 to 1,198 s each on 16 vCPUs (AMD EPYC, Intel Xeon).", "def2-TZVPD single points in PySCF, in four functionals in SMD water, and in ωB97M-V also in C-PCM and a vacuum, 17 runs (3 to 27 atoms): 18 to 1,468 s each on 4 vCPUs (AMD EPYC, Intel Xeon).", "search by a learned potential (OrbMol-v2) plus a model of solvation, 3 runs (13 to 14 atoms): 142 to 386 s each on 16 vCPUs (AMD EPYC, Intel Xeon).", "relaxation of the lowest candidates by B3LYP-D4 in C-PCM water, in PySCF, 6 runs (3 to 14 atoms): 17 to 172 s each on 4 vCPUs (AMD EPYC).", "vibrations by B3LYP-D4 in C-PCM water, in PySCF, 6 runs (3 to 14 atoms): 7 to 272 s each on 4 vCPUs (AMD EPYC).", "search by a learned potential (OrbMol-v2) plus a model of solvation, 3 runs (3 to 9 atoms): 10 to 208 s each on 4 vCPUs (AMD EPYC)."]}